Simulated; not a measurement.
{"formula": "SrAg2ZnF6", "space_group": "P2_1/c", "property": "band gap", "method": {"name": "HSE06, without phonons or spin–orbit coupling, but for the values that name the coupling", "program": "dft", "known_error": "In our tests on 80 compounds of Cu or Ag, HSE06 missed the measured gap by 0.35 eV on average, and was usually too narrow."}, "notes": ["Coordinates of k are in the reciprocal axes of the conventional cell."], "values": {"band_gap_eV": 3.91, "gap_type": "indirect", "valence_top_at": "zone-boundary point k = (0.5, 0, 0)", "conduction_bottom_at": "Γ", "least_direct_gap_eV": 4.0, "least_direct_gap_at": "Γ", "band_gap_with_spin_orbit_eV": 3.83}, "structure": {"cell": {"a": 5.796, "b": 6.01, "c": 10.056, "beta": 123.74}, "sites": [["Ag", "4e", 0.2734, 0.0598, 0.752], ["Sr", "2a", 0, 0, 0], ["Zn", "2d", 0.5, 0, 0.5], ["F", "4e", 0.1498, 0.0592, 0.2751], ["F", "4e", 0.2831, 0.6784, 0.0631], ["F", "4e", 0.4032, 0.2196, 0.0731]], "relaxed_in": "r²SCAN", "starting_structure": "a calculated one from the Alexandria database"}, "ground_state": {"method": "r²SCAN", "program": "dft", "energy_above_hull_meV_per_atom": 60, "band_gap_eV": 2.41, "magnetic_order": "none"}, "notes_on_the_results": {"notes": ["The gap with spin–orbit coupling is HSE06's, less the 0.08 eV that the coupling takes from the gap in r²SCAN on this structure."]}, "run_times": {"this_property": ["HSE06 single point with band energies (20 atoms, 36 k-points, bands at 6 k-points): 37 s on 16 vCPUs (AMD EPYC).", "r²SCAN+SOC single point with band energies (20 atoms, 36 k-points, with a search for the band edges over many further k-points): 20 s on 16 vCPUs (AMD EPYC).", "Together these used 15 vCPU-minutes.", "Of these, the runs added for a study of the band edges with spin–orbit coupling (methods run: r²SCAN+SOC) used 5.3 vCPU-minutes.", "A calculation may also rest on runs that weren't added for it."]}}